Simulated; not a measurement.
{"formula": "La2Pt3", "space_group": "Cmce", "property": "orbital make-up of the electronic states", "method": {"name": "r²SCAN, with Löwdin's projections of the states", "program": "our DFT code", "known_error": "In our tests on 61 crystals, our DFT code and VASP agreed within 0.05 eV on a centre and 1 point on a share nine times in ten, but another choice of orbitals often changes a share by 10 to 60% of itself, and typically moves a centre by 0.1 eV, or by 0.3 for an early metal's d and 0.7 for a metal's p."}, "notes": ["Our DFT code projects the states on free atoms' orbitals, made orthogonal by Löwdin's method, and our own script averages over energy, so counts and shares are approximate.", "A shell's centre is the mean energy of the middle 80% of its filled states, over all its element's atoms, and its marks are the means around their 10% and 90% points. Its count includes its share of the bonds, so a formally empty shell has one too.", "Energies are from the Fermi level, and states are counted down to −12 eV, or −17 for La 5d. A shell may have gaps between its marks, so its centre is a mean and needn't be a level. Weight in a distant band can pull a mark far out, and the centre too.", "Densities of states are of both spins, and are converged to about 5%, except beside narrow peaks and in dips. Those at the Fermi level are averaged over about 0.1 eV, so beside a steep edge they take in its tail.", "The rest of the states lies in shells that aren't named, such as most elements' outer s, or in no orbital, as between the atoms. Most metals' empty p shells aren't projected on, so their neighbours' counts and shares take in part of that weight.", "The d shell of La is wide enough to take in part of the neighbours' states, so its weight in the filled states and at the Fermi level can be too high.", "The f shell of La is empty in the free atom, so its count is mixed in from other states, and its weight in the filled states and at the Fermi level depends much on the projection.", "These states are calculated without spin–orbit coupling, which would split Pt 5d."], "values": {"filled_shells": {"La 5d": {"electrons_per_atom": 2.1, "centre_eV": -3.03, "lower_mark_eV": -5.5, "upper_mark_eV": -0.4}, "La 4f": {"electrons_per_atom": 0.2, "centre_eV": -2.66, "lower_mark_eV": -4.7, "upper_mark_eV": -0.4}, "Pt 5d": {"electrons_per_atom": 8.9, "centre_eV": -3.53, "lower_mark_eV": -5.2, "upper_mark_eV": -1.9}}, "states_at_the_fermi_level_per_eV_per_atom": 0.45, "mean_states_per_eV_per_atom_in_ranges_from_the_fermi_level": {"−1.5 to 0 eV": 0.47, "−0.3 to 0 eV": 0.43, "0 to 0.3 eV": 0.58, "0 to 1.5 eV": 0.85}, "shares_at_the_fermi_level_percent": {"La 5d": 48, "Pt 5d": 22, "La 4f": 5, "the rest": 25}, "states_at_the_fermi_level_per_eV_per_atom_of_its_element": {"La 5d": 0.54, "La 4f": 0.055, "Pt 5d": 0.16}}, "structure": {"cell": {"a": 5.598, "b": 9.366, "c": 8.653}, "sites": [["La", "8f", 0, 0.1577, 0.4065], ["Pt", "4a", 0, 0, 0], ["Pt", "8e", 0.25, 0.4034, 0.25]], "relaxed_in": "r²SCAN", "starting_structure": "a calculated one from the Alexandria database"}, "ground_state": {"method": "r²SCAN", "program": "our DFT code", "energy_above_hull_meV_per_atom": 40, "magnetic_order": "none"}, "notes_on_the_results": {"notes": ["Within 1.5 eV of the Fermi level the density of states, per eV and atom and averaged over about 0.1 eV, is highest (1.07) at +0.45 eV. Within 1.5 eV of the Fermi level it is lowest (0.20) at −0.95 eV."]}, "run_times": {"this_property": ["Our DFT code, r²SCAN single point with density of states (10 atoms, 256 k-points, 1,568-point k-mesh for the density of states): 40 s on 16 vCPUs (Intel Xeon)."]}}